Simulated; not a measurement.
{"formula": "TiMnGe2", "space_group": "Pbam", "property": "magnetic ground state among collinear orders", "method": {"name": "r²SCAN", "program": "dft", "known_error": "On metals of V to Ni other than oxides and halides in our tests, it told rightly whether a magnet has a net moment or is an antiferromagnet in 82 of 96, made strong magnets' net moments 14% too large on average, and gave moments to 13 of 22 that have no magnetic order. Its competing phases and elements may have used any of our builds. Put on one zero, their energies agreed within 0.13 meV per atom in nine of ten, but about one magnetic run in fifty ended in another state."}, "notes": ["The moments are spins alone, and a site's is that within a sphere whose radius is about 0.4 of its atom's shortest bond.", "A label such as Ti2 counts that element's sites, in the structure's order.", "Plain r²SCAN's moments in the antiferromagnetic metals that we tested were about right where the measured ones are large, but 1 to 2 μB too high where those are about 2 μB or less. Plain r²SCAN also gives moments, small or large, to many metals that have no magnetic order."], "caution": "Some of these results are doubtful; see the notes after them.", "values": {"magnetic_order": "antiferromagnetic", "kind_of_order_is_decided_in_this_method": true, "net_moment_μB_per_formula_unit": 0.0, "site_moments_μB": {"Ti2": [0.09, -0.09], "Mn1": [2.54, -2.54], "Mn2": [2.67, -2.67], "Ge3": [0.04, -0.04], "Ge4": [0.08, -0.08], "Ge5": [0.08, -0.08]}, "list_of_orders": [{"order": "the ground state's order (spins opposed in none of the Mn1–Mn2 pairs at 2.59 Å, all of the Mn1–Mn1 pairs at 3.84 Å, half of the Mn2–Mn2 pairs at 3.93 Å and none of the Mn1–Mn2 pairs at 4.53 Å)", "energy_meV_per_magnetic_atom": -27}, {"order": "spins opposed in none of the Mn1–Mn2 pairs at 2.59 Å, all of the Mn1–Mn1 pairs at 3.84 Å, half of the Mn2–Mn2 pairs at 3.93 Å and half of the Mn1–Mn2 pairs at 4.53 Å", "energy_meV_per_magnetic_atom": -9.9}, {"order": "spins opposed in none of the Mn1–Mn2 pairs at 2.59 Å, all of the Mn1–Mn1 pairs at 3.84 Å, half of the Mn2–Mn2 pairs at 3.93 Å and all of the Mn1–Mn2 pairs at 4.53 Å", "energy_meV_per_magnetic_atom": -6.9}, {"order": "parallel spins", "energy_meV_per_magnetic_atom": 0}, {"order": "spins opposed in all of the Mn1–Mn2 pairs at 2.59 Å, none of the Mn1–Mn1 pairs at 3.84 Å, none of the Mn2–Mn2 pairs at 3.93 Å and all of the Mn1–Mn2 pairs at 4.53 Å", "energy_meV_per_magnetic_atom": 91}]}, "structure": {"cell": {"a": 9.069, "b": 9.955, "c": 7.872}, "sites": [["Ti", "4g", 0.1652, 0.1822, 0], ["Ti", "8i", 0.1686, 0.455, 0.2416], ["Mn", "4e", 0, 0, 0.2469], ["Mn", "8i", 0.0855, 0.7529, 0.2506], ["Ge", "4g", 0.0409, 0.619, 0], ["Ge", "4g", 0.1375, 0.9024, 0], ["Ge", "4h", 0.0343, 0.6173, 0.5], ["Ge", "4h", 0.1407, 0.9116, 0.5], ["Ge", "8i", 0.1679, 0.1835, 0.3372]], "relaxed_in": "r²SCAN", "starting_structure": "a calculated one from the Materials Project"}, "ground_state": {"method": "r²SCAN", "program": "dft", "energy_above_hull_meV_per_atom": 36}, "notes_on_the_results": {"notes": ["By their coarse meshes of k-points, the list's energies can be several meV off.", "Spins are parallel out to 2.58 Å, and opposed in all of the Mn1–Mn1 pairs at 3.89 Å and in none of the Mn2–Mn2 pairs at 3.93 Å. The spins form (001) layers 4.0 Å apart, two up and two down.", "This is the lowest state found from 28 collinear starts. The list's distances and energies, per Mn, are from rougher runs with fewer k-points, on the structure relaxed from parallel spins. With the two compared states relaxed and with the full k-points, this state lies 30 meV per Mn below parallel spins. The list leaves out further states, from +8.3 up."]}}